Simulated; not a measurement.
{"formula": "LaCo3Ga2", "space_group": "P6/mmm", "property": "Bader charges", "method": {"name": "r²SCAN, with Bader's analysis of the density", "program": "our DFT code", "known_error": "In our tests on over 100 crystals, our DFT code's and VASP's mean charges of an element differed by 0.01 e in the median, and by about 0.3 e at most, in perchlorates, where our DFT code's match a calculation with all the electrons."}, "notes": ["Sites are numbered by element in the order of the structure's list, and are given only where an element's atoms differ by 0.05 e or more.", "A Bader charge is not an oxidation state: in a salt it's usually smaller, and in an alloy it also counts how the atoms share the space.", "Our own script averages the atoms' charges, and gives any maximum of the density on a bond between two like atoms of a non-metal or metalloid to those atoms.", "Electrons between the atoms, as in an electride, count as an atom's unless the density has a maximum there.", "The remaining notes are on the crystal's structure and ground state.", "r²SCAN puts the magnetic metals Cr, Fe and Co too low in energy beside many of their compounds, so one that has been made can seem unstable, most of all where that element is among its competing phases.", "r²SCAN can give a metal moments that are too large, or that the real one lacks, and can choose the wrong order."], "values": {"mean_charges_e": {"La": 1.35, "Co": -0.35, "Ga": -0.14}, "charges_of_unlike_sites_e": {"La1": 1.22, "La2": 1.41, "Co1": -0.17, "Co2": -0.45}, "mean_basin_volumes_Å3": {"La": 20.3, "Co": 14.1, "Ga": 15.3}}, "structure": {"cell": {"a": 8.993, "c": 3.995}, "sites": [["La", "1a", 0, 0, 0], ["La", "2d", "1/3", "2/3", 0.5], ["Co", "3f", 0.5, 0, 0], ["Co", "6l", 0.1804, 0.3608, 0], ["Ga", "6k", 0.3066, 0, 0.5]], "relaxed_in": "r²SCAN", "starting_structure": "a calculated one from the Materials Project"}, "ground_state": {"method": "r²SCAN", "program": "our DFT code", "energy_above_hull_meV_per_atom": 158, "magnetic_order": "antiferromagnetic"}, "notes_on_the_results": {"notes": ["The remaining notes are on the crystal's structure and ground state.", "Another structure of this formula, one built by analogy with a form of CeCo₃Ga₂, in space group P-62m, lies 12 meV per atom below the crystal."]}, "run_times": {"this_property": ["Our DFT code, r²SCAN single point with Bader charges (36 atoms, 252 k-points, spin-polarised): 1.9 min on 16 vCPUs (AMD EPYC)."]}}